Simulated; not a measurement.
{"formula": "MnCu4Sn", "space_group": "F-43m", "property": "magnetic ground state among collinear orders", "method": {"name": "r²SCAN", "program": "dft", "known_error": "On metals of V to Ni other than oxides and halides in our tests, it told rightly whether a magnet has a net moment or is an antiferromagnet in 82 of 96, made strong magnets' net moments 14% too large on average, and gave moments to 13 of 22 that have no magnetic order."}, "notes": ["The moments are spins alone, and a site's is that within a sphere whose radius is about 0.4 of its atom's shortest bond.", "The values with spin–orbit coupling rest on a further run, with no atom moved and the spins started along c. All the others leave it out.", "r²SCAN can give a metal moments that are too large, or that the real one lacks, and can choose the wrong order."], "caution": "Some of these results are doubtful; see the notes after them.", "structure": {"cell": {"a": 6.924}, "sites": [["Mn", "4a", 0, 0, 0], ["Cu", "16e", 0.6256, 0.6256, 0.6256], ["Sn", "4c", 0.25, 0.25, 0.25]], "relaxed_in": "r²SCAN", "starting_structure": "a calculated one from the Materials Project"}, "values": {"magnetic_order": "antiferromagnetic", "kind_of_order_is_decided_in_this_method": true, "net_moment_μB_per_formula_unit": 0.0, "site_moments_μB": {"Mn": [4.25, -4.25], "Cu": [0.05, -0.05, 0.01, -0.01]}, "with_spin_orbit": {"sizes_of_spin_moments_μB": {"Mn": 4.23}}, "without_it_on_the_same_k_points": {"sizes_of_spin_moments_μB": {"Mn": 4.23}}, "list_of_orders": [{"order": "the ground state's order (spins opposed in half of the Mn–Mn pairs at 4.90 Å and all at 6.93 Å)", "energy_meV_per_magnetic_atom": -69}, {"order": "spins opposed in 2/3 of the Mn–Mn pairs at 4.90 Å and 1/3 at 6.93 Å", "energy_meV_per_magnetic_atom": -61}, {"order": "spins opposed in 2/3 of the Mn–Mn pairs at 4.90 Å and none at 6.93 Å", "energy_meV_per_magnetic_atom": -50}, {"order": "parallel spins", "energy_meV_per_magnetic_atom": 0}]}, "measured": ["The measured magnetic order is antiferromagnetic, at 22 K, by neutron diffraction (Provino et al., Acta Materialia, 2013).", "The measured ordered moment of its Mn atoms is 4.7 μB, at 22 K, by neutron diffraction (Provino et al., Acta Materialia, 2013).", "A real order can be non-collinear, or repeat over a longer distance than any of the few arrangements that are calculated.", "An ordered moment that is measured by neutrons includes the orbital part, and in an antiferromagnet is lowered by zero-point fluctuations of the spins, while a calculated one is the spin within a sphere."], "ground_state": {"method": "r²SCAN", "program": "dft", "energy_above_hull_meV_per_atom": 5}, "notes_on_the_results": {"notes": ["By their coarse meshes of k-points, the list's energies can be several meV off.", "Spins are opposed in half of the Mn–Mn pairs at 4.90 Å and in all at 6.92 Å. The spins form alternating (111) layers, 4.0 Å apart.", "This is the lowest state found from four collinear starts. The list's distances and energies, per Mn, are from rougher runs with fewer k-points, on the structure relaxed from parallel spins. With the two compared states relaxed and with the full k-points, this state lies 53 meV per Mn below parallel spins.", "In its magnetic order, a distortion strains the crystal by up to 0.3%, which is averaged out in the structure that is given."]}}